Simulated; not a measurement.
{"series": "Added H atoms in amorphous In–Ga–Mg oxide (In:Ga:Mg = 1:1:1)", "what_changes": "the site", "about": "These values are gathered from the members' own records, and the series may have further members that aren't given here. A pair of members is compared in the methods that have both. The methods disagree on it if two put it in opposite orders, each by more than any stated margin, and it's otherwise too close to tell if one is within that margin. Signs are counted likewise. A percentage is null where the mean size is within the margin. Agreement between methods doesn't show that they're right.", "quantities": [{"quantity": "the level (+1/−1) from the conduction edge, in eV", "methods_and_checks": ["Plane-wave PAW DFT, in periodic amorphous cells of 52 to 72 metal atoms that a learned potential quenched and r²SCAN relaxed. r²SCAN found the structures, and the hybrids are single points there. DD-PBE0 has 1/ε∞ of exact exchange, and HISS is a double range-separated hybrid. \"HSE06, relaxed\" is no single point, but has each structure converged again in HSE06. At each charge DFT relaxed starting structures about the site, and for a full shell that stayed there a learned potential proposed more. The lowest form at the site was taken, which needn't be the lowest in the cell. Where hops were searched, it then settled, step by step, into any lower minimum that it reaches with its electrons kept, either over less than 0.2 eV or, if that minimum is no hop away, by a way no higher than its lowest hop. Values are for the settled form unless they say otherwise. H was searched throughout one sphere, of radius 3.5 Å about an O, so its forms lie at different places. At +1 it's a hydroxyl. At −1 it was searched as H⁻ on metal, and separately as a hydroxyl beside two electrons that metals trap within 4.2 Å of the H, and a level takes the lower of those in each method unless it says otherwise. That second search mostly began by drawing two metals together as the O between them made way, or by making room for a lone pair on any Sn, Sb or Ge. It had no learned potential, hops or settling, so how fast its form arises is unknown, and charge 0 wasn't started from it. A formation energy has the Fermi level at the conduction edge, counts O from ½O₂ and H from ½H₂ at rest, and has Kumagai and Oba's correction for a charge's images. A level (q/q′) is the Fermi level at which those charges tie. Levels are counted from the same method's conduction edge in the perfect cell, with its atoms at rest, so a negative one is in the gap and a positive one in the band. A site that has no such form, as one that traps nothing, has no value. A random sample of defects was repeated, across some tens of amorphous oxides of In or Sn with various other cations. From each method's conduction edge, 136 levels lay on average 0.53 eV higher in r²SCAN than in the RPA with G₀W₀'s edge, and 0.38 higher in HSE06 (20 and 14% of G₀W₀'s gap). DD-PBE0's and HISS's differed from the RPA's by 2 and 4% of it (root mean squares), though their gaps are 19 and 23% wider. None of those was a one-electron level, or that of a hydroxyl's own search. Shallow forms may ionise in a larger cell. Nothing that this method gives for defects in this film has been checked against measurements. Against six measured amorphous oxides with Sn or Mg, HSE06's gaps were on average 31% too narrow, and HISS's and DD-PBE0's 12 and 15% off (root mean squares). What follows is of the same method in oxides of In, Ga and Zn alone. We found no measured thermodynamic level or formation energy of this defect in an amorphous film, so those and their trends with composition are unchecked. r²SCAN and HSE06 make H a shallow donor in crystalline ZnO, In₂O₃ and β-Ga₂O₃, as H or muonium is observed to be, while DD-PBE0 and HISS put its (+1/−1) level 0.3 eV under β-Ga₂O₃'s conduction edge. In dense amorphous InGaZnO₄ each method makes the lowest H⁺ stabler than the lowest H⁻ up to the conduction edge, in all eight cells, and in HSE06 no neutral atom was stable at any of 58 sites, as measured carriers and muons imply. A hydroxyl beside two trapped electrons, which was searched after that check, is stabler than the cell's lowest H⁺ at the edge in one of them in DD-PBE0 and HISS, and in none in r²SCAN or HSE06. With no bar set, H⁻'s filled level there (at the 50 or so sites where it stood out from the valence band) was on average 27% shallower in HSE06 than a measured state that grows with H but may be OH's, and 3 to 6% deeper in HISS and DD-PBE0. Five of hydrogen's harmonic wavenumbers in crystalline ZnO and In₂O₃ were 5.3% from measured ones in r²SCAN (root mean square, with the stretches' anharmonicity taken out), which just misses our bar of 5%. HSE06's gap of amorphous InGaZnO₄ is 21% under measured ones, and DD-PBE0's and HISS's are 8 to 9% over."], "members": [{"member": "cell 1, site 110", "note": "Its defect led to a lower form of the cell.", "r²SCAN": 0.27, "HSE06": 0.07, "DD-PBE0": -0.41, "HISS": -0.23, "HSE06, relaxed": 0.01}, {"member": "cell 1, site 132", "r²SCAN": 0.38, "HSE06": 0.2, "DD-PBE0": -0.25, "HISS": -0.03, "HSE06, relaxed": 0.15}, {"member": "cell 1, site 88", "r²SCAN": 0.24, "HSE06": 0.05, "DD-PBE0": -0.42, "HISS": -0.22, "HSE06, relaxed": 0.01}, {"member": "cell 2, site 124", "r²SCAN": 0.32, "HSE06": 0.1, "DD-PBE0": -0.39, "HISS": -0.2, "HSE06, relaxed": 0.07}, {"member": "cell 2, site 125", "note": "Its trapped form is shallow in r²SCAN.", "r²SCAN": 0.72, "HSE06": 0.54, "DD-PBE0": 0.08, "HISS": 0.29, "HSE06, relaxed": 0.5}, {"member": "cell 2, site 153", "r²SCAN": 0.23, "HSE06": 0.14, "DD-PBE0": -0.31, "HISS": -0.11, "HSE06, relaxed": 0.09}, {"member": "cell 3, site 107", "HSE06": 0.34, "DD-PBE0": -0.11, "HISS": 0.1}, {"member": "cell 3, site 128", "r²SCAN": 0.61, "HSE06": 0.44, "DD-PBE0": -0.04, "HISS": 0.12, "HSE06, relaxed": 0.4}, {"member": "cell 3, site 140", "r²SCAN": 0.65, "HSE06": 0.49, "DD-PBE0": 0.03, "HISS": 0.24, "HSE06, relaxed": 0.43}, {"member": "cell 4, site 106", "r²SCAN": 0.47, "HSE06": 0.26, "DD-PBE0": -0.22, "HISS": -0.04, "HSE06, relaxed": 0.22}, {"member": "cell 4, site 123", "r²SCAN": 0.12, "HSE06": -0.03, "DD-PBE0": -0.49, "HISS": -0.28, "HSE06, relaxed": -0.07}, {"member": "cell 4, site 125", "r²SCAN": 0.34, "HSE06": 0.18, "DD-PBE0": -0.29, "HISS": -0.09, "HSE06, relaxed": 0.13}, {"member": "cell 5, site 130", "note": "Its trapped form is shallow in r²SCAN.", "r²SCAN": 0.47, "HSE06": 0.35, "DD-PBE0": -0.08, "HISS": 0.2, "HSE06, relaxed": 0.31}, {"member": "cell 5, site 78", "r²SCAN": 0.49, "HSE06": 0.34, "DD-PBE0": -0.13, "HISS": 0.08, "HSE06, relaxed": 0.29}, {"member": "cell 5, site 85", "r²SCAN": 0.33, "HSE06": 0.14, "DD-PBE0": -0.33, "HISS": -0.1, "HSE06, relaxed": 0.11}, {"member": "cell 6, site 140", "r²SCAN": 0.24, "HSE06": -0.05, "DD-PBE0": -0.56, "HISS": -0.44}, {"member": "cell 6, site 144", "r²SCAN": 0.41, "HSE06": 0.26, "DD-PBE0": -0.19, "HISS": 0.04, "HSE06, relaxed": 0.23}, {"member": "cell 6, site 151", "r²SCAN": 0.54, "HSE06": 0.23, "DD-PBE0": -0.3, "HISS": -0.2, "HSE06, relaxed": 0.19}]}, {"quantity": "the level (+1/−1) from the conduction edge once each charge has made the most downhill of its lowest few hops, if any, in eV", "methods_and_checks": ["Plane-wave PAW DFT, in periodic amorphous cells of 52 to 72 metal atoms that a learned potential quenched and r²SCAN relaxed. r²SCAN found the structures, and the hybrids are single points there. DD-PBE0 has 1/ε∞ of exact exchange, and HISS is a double range-separated hybrid. \"HSE06, relaxed\" is no single point, but has each structure converged again in HSE06. At each charge DFT relaxed starting structures about the site, and for a full shell that stayed there a learned potential proposed more. The lowest form at the site was taken, which needn't be the lowest in the cell. Where hops were searched, it then settled, step by step, into any lower minimum that it reaches with its electrons kept, either over less than 0.2 eV or, if that minimum is no hop away, by a way no higher than its lowest hop. Values are for the settled form unless they say otherwise. H was searched throughout one sphere, of radius 3.5 Å about an O, so its forms lie at different places. At +1 it's a hydroxyl. At −1 it was searched as H⁻ on metal, and separately as a hydroxyl beside two electrons that metals trap within 4.2 Å of the H, and a level takes the lower of those in each method unless it says otherwise. That second search mostly began by drawing two metals together as the O between them made way, or by making room for a lone pair on any Sn, Sb or Ge. It had no learned potential, hops or settling, so how fast its form arises is unknown, and charge 0 wasn't started from it. A formation energy has the Fermi level at the conduction edge, counts O from ½O₂ and H from ½H₂ at rest, and has Kumagai and Oba's correction for a charge's images. A level (q/q′) is the Fermi level at which those charges tie. Levels are counted from the same method's conduction edge in the perfect cell, with its atoms at rest, so a negative one is in the gap and a positive one in the band. A site that has no such form, as one that traps nothing, has no value. A random sample of defects was repeated, across some tens of amorphous oxides of In or Sn with various other cations. From each method's conduction edge, 136 levels lay on average 0.53 eV higher in r²SCAN than in the RPA with G₀W₀'s edge, and 0.38 higher in HSE06 (20 and 14% of G₀W₀'s gap). DD-PBE0's and HISS's differed from the RPA's by 2 and 4% of it (root mean squares), though their gaps are 19 and 23% wider. None of those was a one-electron level, or that of a hydroxyl's own search. Shallow forms may ionise in a larger cell. Nothing that this method gives for defects in this film has been checked against measurements. Against six measured amorphous oxides with Sn or Mg, HSE06's gaps were on average 31% too narrow, and HISS's and DD-PBE0's 12 and 15% off (root mean squares). What follows is of the same method in oxides of In, Ga and Zn alone. We found no measured thermodynamic level or formation energy of this defect in an amorphous film, so those and their trends with composition are unchecked. r²SCAN and HSE06 make H a shallow donor in crystalline ZnO, In₂O₃ and β-Ga₂O₃, as H or muonium is observed to be, while DD-PBE0 and HISS put its (+1/−1) level 0.3 eV under β-Ga₂O₃'s conduction edge. In dense amorphous InGaZnO₄ each method makes the lowest H⁺ stabler than the lowest H⁻ up to the conduction edge, in all eight cells, and in HSE06 no neutral atom was stable at any of 58 sites, as measured carriers and muons imply. A hydroxyl beside two trapped electrons, which was searched after that check, is stabler than the cell's lowest H⁺ at the edge in one of them in DD-PBE0 and HISS, and in none in r²SCAN or HSE06. With no bar set, H⁻'s filled level there (at the 50 or so sites where it stood out from the valence band) was on average 27% shallower in HSE06 than a measured state that grows with H but may be OH's, and 3 to 6% deeper in HISS and DD-PBE0. Five of hydrogen's harmonic wavenumbers in crystalline ZnO and In₂O₃ were 5.3% from measured ones in r²SCAN (root mean square, with the stretches' anharmonicity taken out), which just misses our bar of 5%. HSE06's gap of amorphous InGaZnO₄ is 21% under measured ones, and DD-PBE0's and HISS's are 8 to 9% over."], "members": [{"member": "cell 1, site 110", "note": "Its defect led to a lower form of the cell.", "r²SCAN": 0.27, "HSE06": 0.07, "DD-PBE0": -0.41, "HISS": -0.23, "HSE06, relaxed": 0.01}, {"member": "cell 1, site 132", "r²SCAN": 0.38, "HSE06": 0.2, "DD-PBE0": -0.25, "HISS": -0.03, "HSE06, relaxed": 0.15}, {"member": "cell 1, site 88", "r²SCAN": 0.24, "HSE06": 0.05, "DD-PBE0": -0.42, "HISS": -0.22, "HSE06, relaxed": 0.01}, {"member": "cell 2, site 124", "HSE06": 0.38, "DD-PBE0": -0.08, "HISS": 0.11, "HSE06, relaxed": 0.34}, {"member": "cell 2, site 125", "note": "Its trapped form is shallow in r²SCAN.", "r²SCAN": 0.72, "HSE06": 0.54, "DD-PBE0": 0.08, "HISS": 0.28, "HSE06, relaxed": 0.5}, {"member": "cell 2, site 153", "r²SCAN": 0.23, "HSE06": 0.14, "DD-PBE0": -0.31, "HISS": -0.11, "HSE06, relaxed": 0.09}, {"member": "cell 3, site 107", "HSE06": 0.34, "DD-PBE0": -0.11, "HISS": 0.1}, {"member": "cell 3, site 128", "r²SCAN": 0.61, "HSE06": 0.44, "DD-PBE0": -0.04, "HISS": 0.12, "HSE06, relaxed": 0.4}, {"member": "cell 3, site 140", "r²SCAN": 0.55, "HSE06": 0.49, "DD-PBE0": 0.03, "HISS": 0.24, "HSE06, relaxed": 0.43}, {"member": "cell 4, site 106", "r²SCAN": 0.49, "HSE06": 0.28, "DD-PBE0": -0.2, "HISS": -0.03, "HSE06, relaxed": 0.23}, {"member": "cell 4, site 123", "r²SCAN": 0.29, "HSE06": 0.12, "DD-PBE0": -0.36, "HISS": -0.13, "HSE06, relaxed": 0.09}, {"member": "cell 4, site 125", "r²SCAN": 0.34, "HSE06": 0.18, "DD-PBE0": -0.29, "HISS": -0.09, "HSE06, relaxed": 0.13}, {"member": "cell 5, site 130", "note": "Its trapped form is shallow in r²SCAN.", "r²SCAN": 0.47, "HSE06": 0.35, "DD-PBE0": -0.08, "HISS": 0.2, "HSE06, relaxed": 0.31}, {"member": "cell 5, site 78", "r²SCAN": 0.49, "HSE06": 0.34, "DD-PBE0": -0.13, "HISS": 0.08, "HSE06, relaxed": 0.29}, {"member": "cell 5, site 85", "r²SCAN": 0.67, "HSE06": 0.49, "DD-PBE0": 0.03, "HISS": 0.25, "HSE06, relaxed": 0.46}, {"member": "cell 6, site 140", "r²SCAN": 0.24, "HSE06": -0.05, "DD-PBE0": -0.56, "HISS": -0.44}, {"member": "cell 6, site 144", "r²SCAN": 0.41, "HSE06": 0.26, "DD-PBE0": -0.19, "HISS": 0.04, "HSE06, relaxed": 0.23}, {"member": "cell 6, site 151", "r²SCAN": 0.54, "HSE06": 0.23, "DD-PBE0": -0.3, "HISS": -0.2, "HSE06, relaxed": 0.19}]}, {"quantity": "the formation energy at charge +1, in eV", "methods_and_checks": ["Plane-wave PAW DFT, in periodic amorphous cells of 52 to 72 metal atoms that a learned potential quenched and r²SCAN relaxed. r²SCAN found the structures, and the hybrids are single points there. DD-PBE0 has 1/ε∞ of exact exchange, and HISS is a double range-separated hybrid. \"HSE06, relaxed\" is no single point, but has each structure converged again in HSE06. At each charge DFT relaxed starting structures about the site, and for a full shell that stayed there a learned potential proposed more. The lowest form at the site was taken, which needn't be the lowest in the cell. Where hops were searched, it then settled, step by step, into any lower minimum that it reaches with its electrons kept, either over less than 0.2 eV or, if that minimum is no hop away, by a way no higher than its lowest hop. Values are for the settled form unless they say otherwise. H was searched throughout one sphere, of radius 3.5 Å about an O, so its forms lie at different places. At +1 it's a hydroxyl. At −1 it was searched as H⁻ on metal, and separately as a hydroxyl beside two electrons that metals trap within 4.2 Å of the H, and a level takes the lower of those in each method unless it says otherwise. That second search mostly began by drawing two metals together as the O between them made way, or by making room for a lone pair on any Sn, Sb or Ge. It had no learned potential, hops or settling, so how fast its form arises is unknown, and charge 0 wasn't started from it. A formation energy has the Fermi level at the conduction edge, counts O from ½O₂ and H from ½H₂ at rest, and has Kumagai and Oba's correction for a charge's images. A level (q/q′) is the Fermi level at which those charges tie. Levels are counted from the same method's conduction edge in the perfect cell, with its atoms at rest, so a negative one is in the gap and a positive one in the band. A site that has no such form, as one that traps nothing, has no value. A random sample of defects was repeated, across some tens of amorphous oxides of In or Sn with various other cations. From each method's conduction edge, 136 levels lay on average 0.53 eV higher in r²SCAN than in the RPA with G₀W₀'s edge, and 0.38 higher in HSE06 (20 and 14% of G₀W₀'s gap). DD-PBE0's and HISS's differed from the RPA's by 2 and 4% of it (root mean squares), though their gaps are 19 and 23% wider. None of those was a one-electron level, or that of a hydroxyl's own search. Shallow forms may ionise in a larger cell. Nothing that this method gives for defects in this film has been checked against measurements. Against six measured amorphous oxides with Sn or Mg, HSE06's gaps were on average 31% too narrow, and HISS's and DD-PBE0's 12 and 15% off (root mean squares). What follows is of the same method in oxides of In, Ga and Zn alone. We found no measured thermodynamic level or formation energy of this defect in an amorphous film, so those and their trends with composition are unchecked. r²SCAN and HSE06 make H a shallow donor in crystalline ZnO, In₂O₃ and β-Ga₂O₃, as H or muonium is observed to be, while DD-PBE0 and HISS put its (+1/−1) level 0.3 eV under β-Ga₂O₃'s conduction edge. In dense amorphous InGaZnO₄ each method makes the lowest H⁺ stabler than the lowest H⁻ up to the conduction edge, in all eight cells, and in HSE06 no neutral atom was stable at any of 58 sites, as measured carriers and muons imply. A hydroxyl beside two trapped electrons, which was searched after that check, is stabler than the cell's lowest H⁺ at the edge in one of them in DD-PBE0 and HISS, and in none in r²SCAN or HSE06. With no bar set, H⁻'s filled level there (at the 50 or so sites where it stood out from the valence band) was on average 27% shallower in HSE06 than a measured state that grows with H but may be OH's, and 3 to 6% deeper in HISS and DD-PBE0. Five of hydrogen's harmonic wavenumbers in crystalline ZnO and In₂O₃ were 5.3% from measured ones in r²SCAN (root mean square, with the stretches' anharmonicity taken out), which just misses our bar of 5%. HSE06's gap of amorphous InGaZnO₄ is 21% under measured ones, and DD-PBE0's and HISS's are 8 to 9% over."], "members": [{"member": "cell 1, site 110", "note": "Its own metals are In2Mg. Its defect led to a lower form of the cell.", "r²SCAN": -0.63, "HSE06": -0.48, "DD-PBE0": -0.01, "HISS": -0.19, "HSE06, relaxed": -0.43}, {"member": "cell 1, site 132", "note": "Its own metals are In2Ga.", "r²SCAN": -0.31, "HSE06": -0.18, "DD-PBE0": 0.28, "HISS": 0.12, "HSE06, relaxed": -0.14}, {"member": "cell 1, site 88", "note": "Its own metals are InMg2.", "r²SCAN": -0.73, "HSE06": -0.64, "DD-PBE0": -0.19, "HISS": -0.37, "HSE06, relaxed": -0.61}, {"member": "cell 2, site 124", "note": "Its own metals are In2Mg.", "r²SCAN": 0.0, "HSE06": 0.24, "DD-PBE0": 0.74, "HSE06, relaxed": 0.24}, {"member": "cell 2, site 125", "note": "Its own metals are In2Mg.", "r²SCAN": -0.58, "HSE06": -0.42, "DD-PBE0": 0.05, "HISS": -0.1, "HSE06, relaxed": -0.39}, {"member": "cell 2, site 153", "note": "Its own metals are InMg2.", "r²SCAN": -0.49, "HSE06": -0.42, "DD-PBE0": 0.02, "HISS": -0.18, "HSE06, relaxed": -0.39}, {"member": "cell 3, site 107", "note": "Its own metals are InMg2.", "r²SCAN": -0.9, "HSE06": -0.66, "DD-PBE0": -0.17, "HISS": -0.31, "HSE06, relaxed": -0.61}, {"member": "cell 3, site 128", "note": "Its own metals are In2Mg.", "r²SCAN": -0.45, "HSE06": -0.2, "DD-PBE0": 0.31, "HISS": 0.22, "HSE06, relaxed": -0.16}, {"member": "cell 3, site 140", "note": "Its own metals are In2Mg2.", "r²SCAN": -0.3, "HSE06": -0.21, "DD-PBE0": 0.24, "HISS": 0.08, "HSE06, relaxed": -0.15}, {"member": "cell 4, site 106", "note": "Its own metals are InGaMg.", "r²SCAN": -0.08, "HSE06": 0.09, "DD-PBE0": 0.58, "HISS": 0.46, "HSE06, relaxed": 0.14}, {"member": "cell 4, site 123", "note": "Its own metals are In2Ga.", "r²SCAN": 0.09, "HSE06": 0.23, "DD-PBE0": 0.71, "HISS": 0.56, "HSE06, relaxed": 0.28}, {"member": "cell 4, site 125", "note": "Its own metals are InGa.", "r²SCAN": -0.46, "HSE06": -0.33, "DD-PBE0": 0.14, "HISS": -0.04, "HSE06, relaxed": -0.27}, {"member": "cell 5, site 130", "note": "Its own metals are InGaMg.", "r²SCAN": -0.32, "HSE06": -0.21, "DD-PBE0": 0.25, "HISS": 0.05, "HSE06, relaxed": -0.18}, {"member": "cell 5, site 78", "note": "Its own metals are Ga2Mg.", "r²SCAN": -0.57, "HSE06": -0.34, "DD-PBE0": 0.17, "HISS": 0.08, "HSE06, relaxed": -0.3}, {"member": "cell 5, site 85", "note": "Its own metals are InMg.", "r²SCAN": -0.17, "HSE06": 0.0, "DD-PBE0": 0.5, "HISS": 0.34, "HSE06, relaxed": 0.03}, {"member": "cell 6, site 140", "note": "Its own metals are InMg2.", "r²SCAN": -0.82, "HSE06": -0.64, "DD-PBE0": -0.16, "HISS": -0.31}, {"member": "cell 6, site 144", "note": "Its own metals are In2Mg.", "r²SCAN": -0.33, "HSE06": -0.3, "DD-PBE0": 0.12, "HISS": -0.12, "HSE06, relaxed": -0.27}, {"member": "cell 6, site 151", "note": "Its own metals are GaMg.", "r²SCAN": -0.49, "HSE06": -0.28, "DD-PBE0": 0.22, "HISS": 0.11, "HSE06, relaxed": -0.25}]}, {"quantity": "the formation energy at charge −1, in eV", "methods_and_checks": ["Plane-wave PAW DFT, in periodic amorphous cells of 52 to 72 metal atoms that a learned potential quenched and r²SCAN relaxed. r²SCAN found the structures, and the hybrids are single points there. DD-PBE0 has 1/ε∞ of exact exchange, and HISS is a double range-separated hybrid. \"HSE06, relaxed\" is no single point, but has each structure converged again in HSE06. At each charge DFT relaxed starting structures about the site, and for a full shell that stayed there a learned potential proposed more. The lowest form at the site was taken, which needn't be the lowest in the cell. Where hops were searched, it then settled, step by step, into any lower minimum that it reaches with its electrons kept, either over less than 0.2 eV or, if that minimum is no hop away, by a way no higher than its lowest hop. Values are for the settled form unless they say otherwise. H was searched throughout one sphere, of radius 3.5 Å about an O, so its forms lie at different places. At +1 it's a hydroxyl. At −1 it was searched as H⁻ on metal, and separately as a hydroxyl beside two electrons that metals trap within 4.2 Å of the H, and a level takes the lower of those in each method unless it says otherwise. That second search mostly began by drawing two metals together as the O between them made way, or by making room for a lone pair on any Sn, Sb or Ge. It had no learned potential, hops or settling, so how fast its form arises is unknown, and charge 0 wasn't started from it. A formation energy has the Fermi level at the conduction edge, counts O from ½O₂ and H from ½H₂ at rest, and has Kumagai and Oba's correction for a charge's images. A level (q/q′) is the Fermi level at which those charges tie. Levels are counted from the same method's conduction edge in the perfect cell, with its atoms at rest, so a negative one is in the gap and a positive one in the band. A site that has no such form, as one that traps nothing, has no value. A random sample of defects was repeated, across some tens of amorphous oxides of In or Sn with various other cations. From each method's conduction edge, 136 levels lay on average 0.53 eV higher in r²SCAN than in the RPA with G₀W₀'s edge, and 0.38 higher in HSE06 (20 and 14% of G₀W₀'s gap). DD-PBE0's and HISS's differed from the RPA's by 2 and 4% of it (root mean squares), though their gaps are 19 and 23% wider. None of those was a one-electron level, or that of a hydroxyl's own search. Shallow forms may ionise in a larger cell. Nothing that this method gives for defects in this film has been checked against measurements. Against six measured amorphous oxides with Sn or Mg, HSE06's gaps were on average 31% too narrow, and HISS's and DD-PBE0's 12 and 15% off (root mean squares). What follows is of the same method in oxides of In, Ga and Zn alone. We found no measured thermodynamic level or formation energy of this defect in an amorphous film, so those and their trends with composition are unchecked. r²SCAN and HSE06 make H a shallow donor in crystalline ZnO, In₂O₃ and β-Ga₂O₃, as H or muonium is observed to be, while DD-PBE0 and HISS put its (+1/−1) level 0.3 eV under β-Ga₂O₃'s conduction edge. In dense amorphous InGaZnO₄ each method makes the lowest H⁺ stabler than the lowest H⁻ up to the conduction edge, in all eight cells, and in HSE06 no neutral atom was stable at any of 58 sites, as measured carriers and muons imply. A hydroxyl beside two trapped electrons, which was searched after that check, is stabler than the cell's lowest H⁺ at the edge in one of them in DD-PBE0 and HISS, and in none in r²SCAN or HSE06. With no bar set, H⁻'s filled level there (at the 50 or so sites where it stood out from the valence band) was on average 27% shallower in HSE06 than a measured state that grows with H but may be OH's, and 3 to 6% deeper in HISS and DD-PBE0. Five of hydrogen's harmonic wavenumbers in crystalline ZnO and In₂O₃ were 5.3% from measured ones in r²SCAN (root mean square, with the stretches' anharmonicity taken out), which just misses our bar of 5%. HSE06's gap of amorphous InGaZnO₄ is 21% under measured ones, and DD-PBE0's and HISS's are 8 to 9% over."], "members": [{"member": "cell 1, site 110", "note": "Its defect led to a lower form of the cell.", "r²SCAN": -0.09, "HSE06": -0.34, "DD-PBE0": -0.83, "HISS": -0.65, "HSE06, relaxed": -0.41}, {"member": "cell 1, site 132", "r²SCAN": 0.44, "HSE06": 0.21, "DD-PBE0": -0.23, "HISS": 0.06, "HSE06, relaxed": 0.16}, {"member": "cell 1, site 88", "r²SCAN": -0.25, "HSE06": -0.53, "DD-PBE0": -1.02, "HISS": -0.82}, {"member": "cell 2, site 124", "r²SCAN": 0.65, "HSE06": 0.43, "DD-PBE0": -0.03, "HISS": 0.21, "HSE06, relaxed": 0.39}, {"member": "cell 2, site 125", "note": "Its trapped form is shallow in r²SCAN.", "r²SCAN": 0.86, "HSE06": 0.66, "DD-PBE0": 0.21, "HISS": 0.49}, {"member": "cell 2, site 153", "r²SCAN": -0.02, "HSE06": -0.15, "DD-PBE0": -0.61, "HISS": -0.4, "HSE06, relaxed": -0.22}, {"member": "cell 3, site 107", "r²SCAN": 0.14, "HSE06": 0.03, "DD-PBE0": -0.4, "HISS": -0.12}, {"member": "cell 3, site 128", "r²SCAN": 0.78, "HSE06": 0.67, "DD-PBE0": 0.23, "HISS": 0.46, "HSE06, relaxed": 0.63}, {"member": "cell 3, site 140", "r²SCAN": 0.99, "HSE06": 0.76, "DD-PBE0": 0.31, "HISS": 0.56, "HSE06, relaxed": 0.71}, {"member": "cell 4, site 106", "r²SCAN": 0.85, "DD-PBE0": 0.15, "HISS": 0.37, "HSE06, relaxed": 0.58}, {"member": "cell 4, site 123", "r²SCAN": 0.33, "HSE06": 0.18, "DD-PBE0": -0.28, "HISS": 0.01, "HSE06, relaxed": 0.14}, {"member": "cell 4, site 125", "r²SCAN": 0.21, "HSE06": 0.03, "DD-PBE0": -0.44, "HISS": -0.21, "HSE06, relaxed": -0.01}, {"member": "cell 5, site 130", "note": "Its trapped form is shallow in r²SCAN.", "r²SCAN": 0.61, "HSE06": 0.49, "DD-PBE0": 0.09, "HISS": 0.45, "HSE06, relaxed": 0.44}, {"member": "cell 5, site 78", "r²SCAN": 0.4, "HSE06": 0.34, "DD-PBE0": -0.09, "HISS": 0.25, "HSE06, relaxed": 0.29}, {"member": "cell 5, site 85", "r²SCAN": 0.49, "HSE06": 0.29, "DD-PBE0": -0.16, "HISS": 0.14, "HSE06, relaxed": 0.25}, {"member": "cell 6, site 140", "r²SCAN": -0.34, "HSE06": -0.73, "DD-PBE0": -1.27, "HISS": -1.18}, {"member": "cell 6, site 144", "r²SCAN": 0.5, "HSE06": 0.22, "DD-PBE0": -0.26, "HISS": -0.03, "HSE06, relaxed": 0.18}, {"member": "cell 6, site 151", "r²SCAN": 0.58, "HSE06": 0.18, "DD-PBE0": -0.38, "HISS": -0.29, "HSE06, relaxed": 0.14}]}, {"quantity": "the level (+1/−1) from the conduction edge with H⁻ alone at −1, in eV", "methods_and_checks": ["Plane-wave PAW DFT, in periodic amorphous cells of 52 to 72 metal atoms that a learned potential quenched and r²SCAN relaxed. r²SCAN found the structures, and the hybrids are single points there. DD-PBE0 has 1/ε∞ of exact exchange, and HISS is a double range-separated hybrid. \"HSE06, relaxed\" is no single point, but has each structure converged again in HSE06. At each charge DFT relaxed starting structures about the site, and for a full shell that stayed there a learned potential proposed more. The lowest form at the site was taken, which needn't be the lowest in the cell. Where hops were searched, it then settled, step by step, into any lower minimum that it reaches with its electrons kept, either over less than 0.2 eV or, if that minimum is no hop away, by a way no higher than its lowest hop. Values are for the settled form unless they say otherwise. H was searched throughout one sphere, of radius 3.5 Å about an O, so its forms lie at different places. At +1 it's a hydroxyl. At −1 it was searched as H⁻ on metal, and separately as a hydroxyl beside two electrons that metals trap within 4.2 Å of the H, and a level takes the lower of those in each method unless it says otherwise. That second search mostly began by drawing two metals together as the O between them made way, or by making room for a lone pair on any Sn, Sb or Ge. It had no learned potential, hops or settling, so how fast its form arises is unknown, and charge 0 wasn't started from it. A formation energy has the Fermi level at the conduction edge, counts O from ½O₂ and H from ½H₂ at rest, and has Kumagai and Oba's correction for a charge's images. A level (q/q′) is the Fermi level at which those charges tie. Levels are counted from the same method's conduction edge in the perfect cell, with its atoms at rest, so a negative one is in the gap and a positive one in the band. A site that has no such form, as one that traps nothing, has no value. A random sample of defects was repeated, across some tens of amorphous oxides of In or Sn with various other cations. From each method's conduction edge, 136 levels lay on average 0.53 eV higher in r²SCAN than in the RPA with G₀W₀'s edge, and 0.38 higher in HSE06 (20 and 14% of G₀W₀'s gap). DD-PBE0's and HISS's differed from the RPA's by 2 and 4% of it (root mean squares), though their gaps are 19 and 23% wider. None of those was a one-electron level, or that of a hydroxyl's own search. Shallow forms may ionise in a larger cell. Nothing that this method gives for defects in this film has been checked against measurements. Against six measured amorphous oxides with Sn or Mg, HSE06's gaps were on average 31% too narrow, and HISS's and DD-PBE0's 12 and 15% off (root mean squares). What follows is of the same method in oxides of In, Ga and Zn alone. We found no measured thermodynamic level or formation energy of this defect in an amorphous film, so those and their trends with composition are unchecked. r²SCAN and HSE06 make H a shallow donor in crystalline ZnO, In₂O₃ and β-Ga₂O₃, as H or muonium is observed to be, while DD-PBE0 and HISS put its (+1/−1) level 0.3 eV under β-Ga₂O₃'s conduction edge. In dense amorphous InGaZnO₄ each method makes the lowest H⁺ stabler than the lowest H⁻ up to the conduction edge, in all eight cells, and in HSE06 no neutral atom was stable at any of 58 sites, as measured carriers and muons imply. A hydroxyl beside two trapped electrons, which was searched after that check, is stabler than the cell's lowest H⁺ at the edge in one of them in DD-PBE0 and HISS, and in none in r²SCAN or HSE06. With no bar set, H⁻'s filled level there (at the 50 or so sites where it stood out from the valence band) was on average 27% shallower in HSE06 than a measured state that grows with H but may be OH's, and 3 to 6% deeper in HISS and DD-PBE0. Five of hydrogen's harmonic wavenumbers in crystalline ZnO and In₂O₃ were 5.3% from measured ones in r²SCAN (root mean square, with the stretches' anharmonicity taken out), which just misses our bar of 5%. HSE06's gap of amorphous InGaZnO₄ is 21% under measured ones, and DD-PBE0's and HISS's are 8 to 9% over."], "members": [{"member": "cell 1, site 110", "note": "Its defect led to a lower form of the cell.", "r²SCAN": 0.54, "HSE06": 0.35, "DD-PBE0": -0.17, "HISS": -0.04, "HSE06, relaxed": 0.29}, {"member": "cell 1, site 132", "HSE06": 0.48, "DD-PBE0": -0.03, "HISS": 0.07, "HSE06, relaxed": 0.43}, {"member": "cell 1, site 88", "r²SCAN": 0.83, "HSE06": 0.71, "DD-PBE0": 0.23, "HISS": 0.4, "HSE06, relaxed": 0.68}, {"member": "cell 2, site 124", "r²SCAN": 0.45, "HSE06": 0.29, "DD-PBE0": -0.2, "HISS": -0.06, "HSE06, relaxed": 0.27}, {"member": "cell 2, site 125", "r²SCAN": 0.91, "HSE06": 0.76, "DD-PBE0": 0.27, "HISS": 0.43, "HSE06, relaxed": 0.72}, {"member": "cell 2, site 153", "r²SCAN": 0.84, "HSE06": 0.75, "DD-PBE0": 0.27, "HISS": 0.44, "HSE06, relaxed": 0.71}, {"member": "cell 3, site 107", "r²SCAN": 0.91, "HSE06": 0.73, "DD-PBE0": 0.23, "HISS": 0.38}, {"member": "cell 3, site 128", "r²SCAN": 0.61, "HSE06": 0.46, "DD-PBE0": -0.04, "HISS": 0.12, "HSE06, relaxed": 0.42}, {"member": "cell 3, site 140", "r²SCAN": 0.72, "HSE06": 0.6, "DD-PBE0": 0.12, "HISS": 0.26, "HSE06, relaxed": 0.55}, {"member": "cell 4, site 106", "r²SCAN": 0.56, "HSE06": 0.41, "DD-PBE0": -0.08, "HISS": 0.05, "HSE06, relaxed": 0.36}, {"member": "cell 4, site 123", "r²SCAN": 0.35, "HSE06": 0.25, "DD-PBE0": -0.23, "HISS": -0.05, "HSE06, relaxed": 0.2}, {"member": "cell 4, site 125", "r²SCAN": 0.6, "HSE06": 0.47, "DD-PBE0": -0.01, "HISS": 0.15, "HSE06, relaxed": 0.42}, {"member": "cell 5, site 130", "r²SCAN": 0.76, "HSE06": 0.64, "DD-PBE0": 0.17, "HISS": 0.34, "HSE06, relaxed": 0.61}, {"member": "cell 5, site 78", "r²SCAN": 0.95, "HSE06": 0.76, "DD-PBE0": 0.26, "HISS": 0.41, "HSE06, relaxed": 0.71}, {"member": "cell 5, site 85", "HSE06": 0.48, "DD-PBE0": -0.02, "HISS": 0.15, "HSE06, relaxed": 0.44}, {"member": "cell 6, site 140", "r²SCAN": 0.64, "HSE06": 0.45, "DD-PBE0": -0.06, "HISS": 0.06, "HSE06, relaxed": 0.41}, {"member": "cell 6, site 144", "r²SCAN": 0.66, "HSE06": 0.57, "DD-PBE0": 0.1, "HISS": 0.28, "HSE06, relaxed": 0.53}, {"member": "cell 6, site 151", "r²SCAN": 0.76, "HSE06": 0.53, "DD-PBE0": 0.01, "HISS": 0.1, "HSE06, relaxed": 0.5}]}, {"quantity": "the formation energy at charge −1 with H⁻ alone, in eV", "methods_and_checks": ["Plane-wave PAW DFT, in periodic amorphous cells of 52 to 72 metal atoms that a learned potential quenched and r²SCAN relaxed. r²SCAN found the structures, and the hybrids are single points there. DD-PBE0 has 1/ε∞ of exact exchange, and HISS is a double range-separated hybrid. \"HSE06, relaxed\" is no single point, but has each structure converged again in HSE06. At each charge DFT relaxed starting structures about the site, and for a full shell that stayed there a learned potential proposed more. The lowest form at the site was taken, which needn't be the lowest in the cell. Where hops were searched, it then settled, step by step, into any lower minimum that it reaches with its electrons kept, either over less than 0.2 eV or, if that minimum is no hop away, by a way no higher than its lowest hop. Values are for the settled form unless they say otherwise. H was searched throughout one sphere, of radius 3.5 Å about an O, so its forms lie at different places. At +1 it's a hydroxyl. At −1 it was searched as H⁻ on metal, and separately as a hydroxyl beside two electrons that metals trap within 4.2 Å of the H, and a level takes the lower of those in each method unless it says otherwise. That second search mostly began by drawing two metals together as the O between them made way, or by making room for a lone pair on any Sn, Sb or Ge. It had no learned potential, hops or settling, so how fast its form arises is unknown, and charge 0 wasn't started from it. A formation energy has the Fermi level at the conduction edge, counts O from ½O₂ and H from ½H₂ at rest, and has Kumagai and Oba's correction for a charge's images. A level (q/q′) is the Fermi level at which those charges tie. Levels are counted from the same method's conduction edge in the perfect cell, with its atoms at rest, so a negative one is in the gap and a positive one in the band. A site that has no such form, as one that traps nothing, has no value. A random sample of defects was repeated, across some tens of amorphous oxides of In or Sn with various other cations. From each method's conduction edge, 136 levels lay on average 0.53 eV higher in r²SCAN than in the RPA with G₀W₀'s edge, and 0.38 higher in HSE06 (20 and 14% of G₀W₀'s gap). DD-PBE0's and HISS's differed from the RPA's by 2 and 4% of it (root mean squares), though their gaps are 19 and 23% wider. None of those was a one-electron level, or that of a hydroxyl's own search. Shallow forms may ionise in a larger cell. Nothing that this method gives for defects in this film has been checked against measurements. Against six measured amorphous oxides with Sn or Mg, HSE06's gaps were on average 31% too narrow, and HISS's and DD-PBE0's 12 and 15% off (root mean squares). What follows is of the same method in oxides of In, Ga and Zn alone. We found no measured thermodynamic level or formation energy of this defect in an amorphous film, so those and their trends with composition are unchecked. r²SCAN and HSE06 make H a shallow donor in crystalline ZnO, In₂O₃ and β-Ga₂O₃, as H or muonium is observed to be, while DD-PBE0 and HISS put its (+1/−1) level 0.3 eV under β-Ga₂O₃'s conduction edge. In dense amorphous InGaZnO₄ each method makes the lowest H⁺ stabler than the lowest H⁻ up to the conduction edge, in all eight cells, and in HSE06 no neutral atom was stable at any of 58 sites, as measured carriers and muons imply. A hydroxyl beside two trapped electrons, which was searched after that check, is stabler than the cell's lowest H⁺ at the edge in one of them in DD-PBE0 and HISS, and in none in r²SCAN or HSE06. With no bar set, H⁻'s filled level there (at the 50 or so sites where it stood out from the valence band) was on average 27% shallower in HSE06 than a measured state that grows with H but may be OH's, and 3 to 6% deeper in HISS and DD-PBE0. Five of hydrogen's harmonic wavenumbers in crystalline ZnO and In₂O₃ were 5.3% from measured ones in r²SCAN (root mean square, with the stretches' anharmonicity taken out), which just misses our bar of 5%. HSE06's gap of amorphous InGaZnO₄ is 21% under measured ones, and DD-PBE0's and HISS's are 8 to 9% over."], "members": [{"member": "cell 1, site 110", "note": "Its own metals are In2. Its defect led to a lower form of the cell.", "r²SCAN": 0.46, "HSE06": 0.21, "DD-PBE0": -0.34, "HISS": -0.28, "HSE06, relaxed": 0.16}, {"member": "cell 1, site 132", "note": "Its own metals are Ga.", "r²SCAN": 0.93, "HSE06": 0.77, "DD-PBE0": 0.22, "HISS": 0.26, "HSE06, relaxed": 0.72}, {"member": "cell 1, site 88", "note": "Its own metals are Mg2.", "r²SCAN": 0.93, "HSE06": 0.79, "DD-PBE0": 0.28, "HISS": 0.43, "HSE06, relaxed": 0.74}, {"member": "cell 2, site 124", "note": "Its own metals are In3.", "r²SCAN": 0.89, "HSE06": 0.82, "DD-PBE0": 0.33, "HISS": 0.5, "HSE06, relaxed": 0.78}, {"member": "cell 2, site 125", "note": "Its own metals are In2.", "r²SCAN": 1.24, "HSE06": 1.1, "DD-PBE0": 0.6, "HISS": 0.76, "HSE06, relaxed": 1.06}, {"member": "cell 2, site 153", "note": "Its own metals are Mg2.", "r²SCAN": 1.18, "HSE06": 1.07, "DD-PBE0": 0.56, "HSE06, relaxed": 1.03}, {"member": "cell 3, site 107", "note": "Its own metals are In2.", "r²SCAN": 0.93, "HSE06": 0.8, "DD-PBE0": 0.28, "HISS": 0.44, "HSE06, relaxed": 0.76}, {"member": "cell 3, site 128", "note": "Its own metals are InMg.", "r²SCAN": 0.78, "HSE06": 0.72, "DD-PBE0": 0.24, "HISS": 0.46, "HSE06, relaxed": 0.68}, {"member": "cell 3, site 140", "note": "Its own metals are GaMg2.", "r²SCAN": 1.15, "HSE06": 0.98, "DD-PBE0": 0.47, "HISS": 0.6, "HSE06, relaxed": 0.94}, {"member": "cell 4, site 106", "note": "Its own metals are In2.", "r²SCAN": 1.04, "HSE06": 0.92, "DD-PBE0": 0.41, "HISS": 0.57, "HSE06, relaxed": 0.86}, {"member": "cell 4, site 123", "note": "Its own metals are InGa.", "r²SCAN": 0.79, "HSE06": 0.72, "DD-PBE0": 0.24, "HISS": 0.46, "HSE06, relaxed": 0.67}, {"member": "cell 4, site 125", "note": "Its own metals are InMg.", "r²SCAN": 0.74, "HSE06": 0.61, "DD-PBE0": 0.11, "HISS": 0.27, "HSE06, relaxed": 0.56}, {"member": "cell 5, site 130", "note": "Its own metals are InGa.", "r²SCAN": 1.2, "HSE06": 1.08, "DD-PBE0": 0.58, "HISS": 0.74, "HSE06, relaxed": 1.04}, {"member": "cell 5, site 78", "note": "Its own metals are GaMg.", "r²SCAN": 1.32, "HSE06": 1.18, "DD-PBE0": 0.68, "HISS": 0.91, "HSE06, relaxed": 1.13}, {"member": "cell 5, site 85", "note": "Its own metals are GaMg3.", "r²SCAN": 1.08, "HSE06": 0.96, "DD-PBE0": 0.46, "HISS": 0.65, "HSE06, relaxed": 0.91}, {"member": "cell 6, site 140", "note": "Its own metals are InMg.", "r²SCAN": 0.45, "HSE06": 0.26, "DD-PBE0": -0.27, "HISS": -0.19, "HSE06, relaxed": 0.22}, {"member": "cell 6, site 144", "note": "Its own metals are GaMg2.", "r²SCAN": 1.0, "HSE06": 0.84, "DD-PBE0": 0.31, "HISS": 0.43, "HSE06, relaxed": 0.8}, {"member": "cell 6, site 151", "note": "Its own metals are InMg.", "r²SCAN": 1.03, "HSE06": 0.77, "DD-PBE0": 0.23, "HISS": 0.31, "HSE06, relaxed": 0.75}]}, {"quantity": "the energy at charge −1 of the hydroxyl beside trapped electrons, over H⁻'s, in eV", "methods_and_checks": ["Plane-wave PAW DFT, in periodic amorphous cells of 52 to 72 metal atoms that a learned potential quenched and r²SCAN relaxed. r²SCAN found the structures, and the hybrids are single points there. DD-PBE0 has 1/ε∞ of exact exchange, and HISS is a double range-separated hybrid. \"HSE06, relaxed\" is no single point, but has each structure converged again in HSE06. At each charge DFT relaxed starting structures about the site, and for a full shell that stayed there a learned potential proposed more. The lowest form at the site was taken, which needn't be the lowest in the cell. Where hops were searched, it then settled, step by step, into any lower minimum that it reaches with its electrons kept, either over less than 0.2 eV or, if that minimum is no hop away, by a way no higher than its lowest hop. Values are for the settled form unless they say otherwise. H was searched throughout one sphere, of radius 3.5 Å about an O, so its forms lie at different places. At +1 it's a hydroxyl. At −1 it was searched as H⁻ on metal, and separately as a hydroxyl beside two electrons that metals trap within 4.2 Å of the H, and a level takes the lower of those in each method unless it says otherwise. That second search mostly began by drawing two metals together as the O between them made way, or by making room for a lone pair on any Sn, Sb or Ge. It had no learned potential, hops or settling, so how fast its form arises is unknown, and charge 0 wasn't started from it. A formation energy has the Fermi level at the conduction edge, counts O from ½O₂ and H from ½H₂ at rest, and has Kumagai and Oba's correction for a charge's images. A level (q/q′) is the Fermi level at which those charges tie. Levels are counted from the same method's conduction edge in the perfect cell, with its atoms at rest, so a negative one is in the gap and a positive one in the band. A site that has no such form, as one that traps nothing, has no value. A random sample of defects was repeated, across some tens of amorphous oxides of In or Sn with various other cations. From each method's conduction edge, 136 levels lay on average 0.53 eV higher in r²SCAN than in the RPA with G₀W₀'s edge, and 0.38 higher in HSE06 (20 and 14% of G₀W₀'s gap). DD-PBE0's and HISS's differed from the RPA's by 2 and 4% of it (root mean squares), though their gaps are 19 and 23% wider. None of those was a one-electron level, or that of a hydroxyl's own search. Shallow forms may ionise in a larger cell. Nothing that this method gives for defects in this film has been checked against measurements. Against six measured amorphous oxides with Sn or Mg, HSE06's gaps were on average 31% too narrow, and HISS's and DD-PBE0's 12 and 15% off (root mean squares). What follows is of the same method in oxides of In, Ga and Zn alone. We found no measured thermodynamic level or formation energy of this defect in an amorphous film, so those and their trends with composition are unchecked. r²SCAN and HSE06 make H a shallow donor in crystalline ZnO, In₂O₃ and β-Ga₂O₃, as H or muonium is observed to be, while DD-PBE0 and HISS put its (+1/−1) level 0.3 eV under β-Ga₂O₃'s conduction edge. In dense amorphous InGaZnO₄ each method makes the lowest H⁺ stabler than the lowest H⁻ up to the conduction edge, in all eight cells, and in HSE06 no neutral atom was stable at any of 58 sites, as measured carriers and muons imply. A hydroxyl beside two trapped electrons, which was searched after that check, is stabler than the cell's lowest H⁺ at the edge in one of them in DD-PBE0 and HISS, and in none in r²SCAN or HSE06. With no bar set, H⁻'s filled level there (at the 50 or so sites where it stood out from the valence band) was on average 27% shallower in HSE06 than a measured state that grows with H but may be OH's, and 3 to 6% deeper in HISS and DD-PBE0. Five of hydrogen's harmonic wavenumbers in crystalline ZnO and In₂O₃ were 5.3% from measured ones in r²SCAN (root mean square, with the stretches' anharmonicity taken out), which just misses our bar of 5%. HSE06's gap of amorphous InGaZnO₄ is 21% under measured ones, and DD-PBE0's and HISS's are 8 to 9% over."], "members": [{"member": "cell 1, site 110", "note": "Its defect led to a lower form of the cell.", "r²SCAN": -0.55, "HSE06": -0.55, "DD-PBE0": -0.48, "HISS": -0.37, "HSE06, relaxed": -0.57}, {"member": "cell 1, site 132", "r²SCAN": -0.49, "HSE06": -0.56, "DD-PBE0": -0.45, "HISS": -0.2, "HSE06, relaxed": -0.56}, {"member": "cell 1, site 88", "r²SCAN": -1.18, "HSE06": -1.32, "DD-PBE0": -1.3, "HISS": -1.26, "HSE06, relaxed": -1.33}, {"member": "cell 2, site 124", "r²SCAN": -0.25, "HSE06": -0.39, "DD-PBE0": -0.36, "HISS": -0.29, "HSE06, relaxed": -0.39}, {"member": "cell 2, site 125", "note": "Its trapped form is shallow in r²SCAN.", "r²SCAN": -0.38, "HSE06": -0.44, "DD-PBE0": -0.38, "HISS": -0.27, "HSE06, relaxed": -0.45}, {"member": "cell 2, site 153", "r²SCAN": -1.2, "HSE06": -1.21, "DD-PBE0": -1.17, "HISS": -1.09, "HSE06, relaxed": -1.25}, {"member": "cell 3, site 107", "r²SCAN": -0.79, "HSE06": -0.77, "DD-PBE0": -0.68, "HISS": -0.56}, {"member": "cell 3, site 128", "r²SCAN": 0.12, "HSE06": -0.05, "DD-PBE0": -0.01, "HISS": 0.04, "HSE06, relaxed": -0.06}, {"member": "cell 3, site 140", "r²SCAN": -0.15, "HSE06": -0.22, "DD-PBE0": -0.16, "HISS": -0.05, "HSE06, relaxed": -0.23}, {"member": "cell 4, site 106", "r²SCAN": -0.19, "HSE06": -0.3, "DD-PBE0": -0.26, "HISS": -0.19, "HSE06, relaxed": -0.29}, {"member": "cell 4, site 123", "r²SCAN": -0.46, "HSE06": -0.54, "HISS": -0.45, "HSE06, relaxed": -0.53}, {"member": "cell 4, site 125", "HSE06": -0.58, "DD-PBE0": -0.55, "HISS": -0.48, "HSE06, relaxed": -0.57}, {"member": "cell 5, site 130", "note": "Its trapped form is shallow in r²SCAN.", "HSE06": -0.58, "DD-PBE0": -0.48, "HISS": -0.28, "HSE06, relaxed": -0.6}, {"member": "cell 5, site 78", "r²SCAN": -0.92, "HSE06": -0.84, "DD-PBE0": -0.77, "HISS": -0.66, "HSE06, relaxed": -0.84}, {"member": "cell 5, site 85", "r²SCAN": -0.58, "HSE06": -0.67, "HSE06, relaxed": -0.66}, {"member": "cell 6, site 140", "r²SCAN": -0.78, "HSE06": -0.99, "DD-PBE0": -1.0, "HISS": -0.99}, {"member": "cell 6, site 144", "r²SCAN": -0.5, "DD-PBE0": -0.58, "HISS": -0.46, "HSE06, relaxed": -0.61}, {"member": "cell 6, site 151", "r²SCAN": -0.45, "HSE06": -0.6, "DD-PBE0": -0.61, "HISS": -0.6, "HSE06, relaxed": -0.61}]}, {"quantity": "the barrier of the lowest hop found at charge +1 (the proton moves to another O), in eV"}, {"quantity": "the barrier of the lowest hop found at charge −1 (H moves among the metals), in eV"}, {"quantity": "the barrier of the lowest hop found at charge −1 (from H on metal to a hydroxyl), in eV"}]}